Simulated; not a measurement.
{"material": "amorphous Nd₂O₃ on InP", "family": "amorphous insulators on silicon, germanium and other cubic channels", "design": {"channel": "InP", "host": "Nd", "guest": null, "share": 0.4, "nitrogen": 0}, "what": "one periodic stack of amorphous Nd₂O₃ and InP(001), with two interfaces", "formula": "In48Nd52O90P40", "method": "A stack is periodic, with two abrupt interfaces on InP(001), and has no native oxide, interlayer, hydrogen or fixed charge. Both of the channel's faces end in In. The insulator has just enough extra anions to take the electrons of the faces' cut bonds. The insulator was melted and quenched between the faces by the learned potential PET-MAD, with every mass set to 25 u, under restraints that keep the channel whole, its back bonds free of anions, the anions apart and the film unpolarised. Then r²SCAN relaxed it for up to about eight steps at one k-point, with the channel's inner planes held, and lined up the two sides by the potentials at their atoms. The insulator's edges are medians over 6 cells of the glass alone, which PET-MAD quenched and r²SCAN relaxed. They are from PBE0 with 1/ε∞ of exact exchange, in one snapshot of PET-MAD's zero-point and 300 K vibrations. The channel's edges are HSE06's at r²SCAN's lattice, with the valence edge raised as spin–orbit coupling raises r²SCAN's. The code is our DFT code, but for the channel's lattice and spin–orbit shift and the glass's ε∞, which are VASP's.", "check_against_measurements": {"summary": "This method failed its check, against internal photoemission from one group on 12 channels and photoemission from seven groups on silicon. Between channels, a change in the insulator's conduction edge over the channel's valence edge was 0.68 eV off (root mean square), where 0.5 was allowed and predicting no change gives 0.70. A change of insulator was 0.69 eV off for electrons, against 0.64, and 0.87 for holes, against 0.92. Without silica, both were about twice as far off as predicting no change. Against internal photoemission, the conduction edges of insulators other than silica lay 0.5 eV too low on silicon, on average, and 0.5 eV too high on germanium. Barriers for holes were 0.7 eV too high on average, and Al₂O₃'s and HfO₂'s on silicon 0.9 to 2.3 eV too high. Nine of the alloy channels weren't compared, SiGe among them. The channel's gap, which the barrier for electrons subtracts, is unchecked, as are the density, the permittivity and the bonds.", "properties": {}}, "known_limit": "Where our DFT code holds a lanthanide's 4f shell in the core, it uses pslibrary's PAW files with an added f projector. That projector was set by agreement with VASP, so a repeat in VASP isn't wholly independent.", "caveats": ["The potential feels no long-range field, and it sets where the ions near the interface end up, and so the interface's dipole. Melting eight pairs again in r²SCAN moved their mean barriers by up to 0.7 eV, and the standard errors leave that out.", "A stack has a gap if r²SCAN gives it over 0.3 eV at its one k-point. The others are averaged in, and the mean is unsound if they are the majority.", "The learned potential treated Nd as La. DFT has Nd with its 4f shell in the core, so the edges leave out any 4f levels.", "By our own rule, a cell is partly crystallised if its cations' strongest Bragg peak is over half a perfect crystal's. Glassy ones have 0.15 to 0.4 of it, and some lie between.", "The hybrid's gaps of these glasses can miss those of real films by about 2 eV either way. Silica's is 9.9 eV against a measured 8.9 (Afanas'ev and Stesmans, 2000)."], "this_stack": {"electron_barrier_ev": 2.032, "hole_barrier_ev": 1.592, "r2scan_gap_at_one_k_point_ev": 1.626}, "mean_of_all_stacks": {"electron_barrier_ev": 2.23, "hole_barrier_ev": 1.393, "percent_with_a_gap": 100.0}, "partly_crystallised": false, "strongest_bragg_peak_of_the_cations": 0.2, "mean_atom_of_the_channel_faces": {"bonds_to_insulator_anions": 2.188, "bonds_to_insulator_cations": 0.0, "bonds_along_the_face": 0.0, "share_with_under_four_bonds": 0.0}, "largest_force_left_ev_angstrom": 0.081, "quench_ps": 13.8, "structure_from_learned_potential": {"lattice_angstrom": [[11.81, 0.0, 0.0], [0.0, 11.81, 0.0], [0.0, 0.0, 35.219]], "sites_fractional": [["In", 0.0355, 0.0294, 0.4298], ["In", 0.255, 0.268, 0.411], ["In", 0.9845, 0.4965, 0.4261], ["In", 0.27, 0.7665, 0.4307], ["In", 0.4899, 0.997, 0.416], ["In", 0.7756, 0.2588, 0.414], ["In", 0.5015, 0.4916, 0.4166], ["In", 0.7139, 0.7451, 0.4272], ["P", 0.117, 0.3922, 0.3773], ["P", 0.377, 0.13, 0.375], ["P", 0.1283, 0.8753, 0.3869], ["P", 0.3695, 0.6277, 0.3815], ["P", 0.6331, 0.373, 0.3763], ["P", 0.8917, 0.1156, 0.3794], ["P", 0.6261, 0.8778, 0.3779], ["P", 0.8675, 0.6345, 0.3853], ["In", 0.0023, 0.2519, 0.3356], ["In", 0.246, 0.9957, 0.3369], ["In", 0.9999, 0.7524, 0.3399], ["In", 0.2517, 0.5059, 0.3354], ["In", 0.5046, 0.2528, 0.3339], ["In", 0.7551, 0.0015, 0.336], ["In", 0.4981, 0.7497, 0.3364], ["In", 0.756, 0.5079, 0.3364], ["P", 0.125, 0.125, 0.2934], ["P", 0.375, 0.375, 0.2934], ["P", 0.125, 0.625, 0.2934], ["P", 0.375, 0.875, 0.2934], ["P", 0.625, 0.125, 0.2934], ["P", 0.875, 0.375, 0.2934], ["P", 0.625, 0.625, 0.2934], ["P", 0.875, 0.875, 0.2934], ["In", 0.0, 0.0, 0.2515], ["In", 0.25, 0.25, 0.2515], ["In", 0.0, 0.5, 0.2515], ["In", 0.25, 0.75, 0.2515], ["In", 0.5, 0.0, 0.2515], ["In", 0.75, 0.25, 0.2515], ["In", 0.5, 0.5, 0.2515], ["In", 0.75, 0.75, 0.2515], ["P", 0.125, 0.375, 0.2096], ["P", 0.375, 0.125, 0.2096], ["P", 0.125, 0.875, 0.2096], ["P", 0.375, 0.625, 0.2096], ["P", 0.625, 0.375, 0.2096], ["P", 0.875, 0.125, 0.2096], ["P", 0.625, 0.875, 0.2096], ["P", 0.875, 0.625, 0.2096], ["In", 0.0, 0.25, 0.1677], ["In", 0.25, 0.0, 0.1677], ["In", 0.0, 0.75, 0.1677], ["In", 0.25, 0.5, 0.1677], ["In", 0.5, 0.25, 0.1677], ["In", 0.75, 0.0, 0.1677], ["In", 0.5, 0.75, 0.1677], ["In", 0.75, 0.5, 0.1677], ["P", 0.125, 0.125, 0.1257], ["P", 0.375, 0.375, 0.1257], ["P", 0.125, 0.625, 0.1257], ["P", 0.375, 0.875, 0.1257], ["P", 0.625, 0.125, 0.1257], ["P", 0.875, 0.375, 0.1257], ["P", 0.625, 0.625, 0.1257], ["P", 0.875, 0.875, 0.1257], ["In", 0.9953, 0.0058, 0.0836], ["In", 0.2471, 0.2519, 0.082], ["In", 0.0012, 0.4954, 0.0802], ["In", 0.2468, 0.7532, 0.0822], ["In", 0.5019, 0.9953, 0.0838], ["In", 0.7545, 0.2485, 0.0837], ["In", 0.4971, 0.5036, 0.0833], ["In", 0.7541, 0.7446, 0.0823], ["P", 0.1163, 0.3592, 0.035], ["P", 0.3726, 0.1157, 0.0397], ["P", 0.1047, 0.8702, 0.0413], ["P", 0.381, 0.634, 0.0385], ["P", 0.625, 0.3716, 0.0418], ["P", 0.8843, 0.1376, 0.0381], ["P", 0.6357, 0.8792, 0.0412], ["P", 0.8685, 0.6136, 0.0343], ["In", 0.9966, 0.2228, 0.9777], ["In", 0.2248, 0.9996, 0.0025], ["In", 0.9822, 0.7508, 0.9918], ["In", 0.2306, 0.5125, 0.0048], ["In", 0.5252, 0.2235, 0.0036], ["In", 0.766, 0.0048, 0.9982], ["In", 0.5348, 0.7424, 0.9979], ["In", 0.7362, 0.488, 0.9925], ["Nd", 0.9641, 0.9804, 0.8249], ["O", 0.6983, 0.256, 0.7394], ["O", 0.6768, 0.4422, 0.8104], ["O", 0.6144, 0.6029, 0.9734], ["O", 0.3174, 0.0521, 0.5249], ["Nd", 0.338, 0.6587, 0.7461], ["O", 0.9611, 0.386, 0.535], ["O", 0.1557, 0.1586, 0.4446], ["O", 0.8518, 0.8362, 0.7311], ["O", 0.7052, 0.2052, 0.4647], ["Nd", 0.7122, 0.1847, 0.9141], ["Nd", 0.092, 0.1972, 0.7659], ["Nd", 0.6547, 0.7613, 0.7067], ["O", 0.1472, 0.3503, 0.63], ["O", 0.3545, 0.1989, 0.7918], ["O", 0.6368, 0.577, 0.6917], ["O", 0.0169, 0.798, 0.8132], ["O", 0.3563, 0.6668, 0.8135], ["Nd", 0.0567, 0.8107, 0.7391], ["O", 0.0655, 0.5453, 0.475], ["Nd", 0.2591, 0.2778, 0.9331], ["O", 0.9726, 0.0244, 0.4852], ["O", 0.7406, 0.091, 0.6777], ["O", 0.8871, 0.8985, 0.8799], ["O", 0.0327, 0.5177, 0.8431], ["O", 0.8184, 0.9128, 0.586], ["O", 0.5755, 0.9827, 0.5486], ["Nd", 0.7699, 0.0107, 0.739], ["O", 0.4524, 0.2498, 0.5549], ["O", 0.6526, 0.432, 0.5329], ["Nd", 0.3505, 0.0133, 0.7509], ["Nd", 0.4231, 0.8918, 0.5104], ["O", 0.8235, 0.2942, 0.87], ["O", 0.1987, 0.5269, 0.5519], ["Nd", 0.9707, 0.3286, 0.5984], ["O", 0.0365, 0.7991, 0.5641], ["Nd", 0.0092, 0.9724, 0.9264], ["O", 0.614, 0.806, 0.8471], ["O", 0.4264, 0.0232, 0.6608], ["O", 0.5317, 0.8165, 0.944], ["O", 0.457, 0.2876, 0.9534], ["Nd", 0.5572, 0.1578, 0.6881], ["O", 0.3798, 0.3722, 0.4421], ["O", 0.7878, 0.3518, 0.6291], ["O", 0.2873, 0.8361, 0.722], ["Nd", 0.7894, 0.3359, 0.5063], ["Nd", 0.8834, 0.8512, 0.5258], ["O", 0.4118, 0.4527, 0.6036], ["Nd", 0.45, 0.0731, 0.5918], ["O", 0.376, 0.958, 0.8181], ["O", 0.0444, 0.7794, 0.9343], ["O", 0.625, 0.1021, 0.9736], ["Nd", 0.9842, 0.7022, 0.8708], ["O", 0.2465, 0.1595, 0.7171], ["Nd", 0.4026, 0.2095, 0.4943], ["O", 0.3021, 0.4972, 0.9492], ["O", 0.9267, 0.1272, 0.7438], ["Nd", 0.6934, 0.0446, 0.5009], ["O", 0.5165, 0.0524, 0.4721], ["O", 0.1346, 0.9497, 0.8685], ["Nd", 0.2299, 0.516, 0.8353], ["O", 0.7981, 0.6481, 0.8861], ["Nd", 0.0079, 0.4819, 0.7622], ["O", 0.8553, 0.879, 0.9677], ["Nd", 0.0169, 0.3265, 0.8635], ["Nd", 0.734, 0.4727, 0.8756], ["O", 0.7821, 0.7455, 0.6489], ["Nd", 0.5482, 0.6417, 0.8204], ["O", 0.0601, 0.7142, 0.6782], ["O", 0.2953, 0.9014, 0.9592], ["O", 0.1314, 0.6444, 0.9862], ["O", 0.7316, 0.8423, 0.4766], ["O", 0.5187, 0.7643, 0.6555], ["Nd", 0.1686, 0.9949, 0.568], ["O", 0.0661, 0.1584, 0.8345], ["Nd", 0.4651, 0.5519, 0.6563], ["Nd", 0.5821, 0.9947, 0.8282], ["O", 0.9794, 0.5448, 0.6122], ["O", 0.6213, 0.0073, 0.8963], ["O", 0.331, 0.8806, 0.5832], ["Nd", 0.6156, 0.6114, 0.5131], ["Nd", 0.7687, 0.2474, 0.8035], ["O", 0.1477, 0.9786, 0.7786], ["Nd", 0.2716, 0.3343, 0.5763], ["O", 0.8916, 0.3575, 0.446], ["O", 0.55, 0.6803, 0.7567], ["Nd", 0.8677, 0.2705, 0.6972], ["O", 0.395, 0.8785, 0.4433], ["Nd", 0.7791, 0.1042, 0.611], ["O", 0.2952, 0.6576, 0.6322], ["Nd", 0.7097, 0.821, 0.9063], ["Nd", 0.5922, 0.3664, 0.5895], ["Nd", 0.6301, 0.4454, 0.7412], ["O", 0.6027, 0.2001, 0.8438], ["O", 0.1472, 0.6564, 0.7656], ["O", 0.0769, 0.1795, 0.5613], ["O", 0.2695, 0.1441, 0.605], ["Nd", 0.6431, 0.7751, 0.6017], ["O", 0.4278, 0.539, 0.5185], ["Nd", 0.2576, 0.1056, 0.8464], ["Nd", 0.2357, 0.7204, 0.9384], ["O", 0.8749, 0.1244, 0.9439], ["Nd", 0.1517, 0.1527, 0.6566], ["O", 0.4423, 0.4482, 0.7793], ["O", 0.1342, 0.1097, 0.967], ["O", 0.9446, 0.33, 0.7954], ["O", 0.0598, 0.3084, 0.9296], ["Nd", 0.322, 0.3469, 0.7366], ["O", 0.7748, 0.1819, 0.5483], ["O", 0.0528, 0.3363, 0.7177], ["O", 0.5936, 0.181, 0.6214], ["O", 0.2374, 0.313, 0.5085], ["O", 0.6119, 0.6061, 0.446], ["O", 0.8239, 0.6717, 0.534], ["Nd", 0.2663, 0.5107, 0.4846], ["O", 0.6319, 0.5728, 0.6098], ["O", 0.1257, 0.9519, 0.6341], ["O", 0.3006, 0.5199, 0.7007], ["Nd", 0.4618, 0.0013, 0.939], ["O", 0.5599, 0.0064, 0.7457], ["O", 0.2653, 0.3355, 0.8682], ["O", 0.1912, 0.6839, 0.8745], ["Nd", 0.0083, 0.5824, 0.5418], ["Nd", 0.9704, 0.8132, 0.628], ["O", 0.4955, 0.3549, 0.6981], ["O", 0.2793, 0.7198, 0.488], ["O", 0.3445, 0.118, 0.9034], ["Nd", 0.7972, 0.5426, 0.6506], ["Nd", 0.1469, 0.5466, 0.6551], ["O", 0.7027, 0.3987, 0.94], ["Nd", 0.061, 0.2269, 0.5008], ["O", 0.5203, 0.7415, 0.5495], ["O", 0.9551, 0.1742, 0.6417], ["Nd", 0.2225, 0.8228, 0.8253], ["Nd", 0.3219, 0.8565, 0.6521], ["O", 0.771, 0.0414, 0.8069], ["O", 0.5284, 0.4906, 0.8748], ["Nd", 0.4648, 0.3272, 0.831], ["Nd", 0.344, 0.6519, 0.5661], ["O", 0.1806, 0.4035, 0.783], ["Nd", 0.4963, 0.4758, 0.9399], ["O", 0.8381, 0.4634, 0.7151]]}, "structure_after_r2scan": {"lattice_angstrom": [[11.81, 0.0, 0.0], [0.0, 11.81, 0.0], [0.0, 0.0, 35.219]], "sites_fractional": [["In", 0.0436, 0.0359, 0.4328], ["In", 0.2571, 0.2738, 0.4126], ["In", 0.9817, 0.4909, 0.4305], ["In", 0.273, 0.7621, 0.435], ["In", 0.4848, 0.9946, 0.4193], ["In", 0.779, 0.2556, 0.4168], ["In", 0.501, 0.4941, 0.4198], ["In", 0.7093, 0.7477, 0.4323], ["P", 0.1148, 0.3942, 0.3787], ["P", 0.3772, 0.1313, 0.3768], ["P", 0.1324, 0.8763, 0.3896], ["P", 0.3704, 0.6279, 0.3828], ["P", 0.6335, 0.3734, 0.3792], ["P", 0.8952, 0.1154, 0.3803], ["P", 0.625, 0.8785, 0.3803], ["P", 0.8647, 0.6328, 0.3888], ["In", 0.0026, 0.2522, 0.3365], ["In", 0.2469, 0.9963, 0.3383], ["In", 0.9994, 0.7522, 0.3424], ["In", 0.2516, 0.5061, 0.3365], ["In", 0.506, 0.2533, 0.3353], ["In", 0.7555, 0.0015, 0.3375], ["In", 0.4989, 0.7506, 0.3379], ["In", 0.7553, 0.5076, 0.3383], ["P", 0.125, 0.125, 0.2934], ["P", 0.375, 0.375, 0.2934], ["P", 0.125, 0.625, 0.2934], ["P", 0.375, 0.875, 0.2934], ["P", 0.625, 0.125, 0.2934], ["P", 0.875, 0.375, 0.2934], ["P", 0.625, 0.625, 0.2934], ["P", 0.875, 0.875, 0.2934], ["In", 0.0, 0.0, 0.2515], ["In", 0.25, 0.25, 0.2515], ["In", 0.0, 0.5, 0.2515], ["In", 0.25, 0.75, 0.2515], ["In", 0.5, 0.0, 0.2515], ["In", 0.75, 0.25, 0.2515], ["In", 0.5, 0.5, 0.2515], ["In", 0.75, 0.75, 0.2515], ["P", 0.125, 0.375, 0.2096], ["P", 0.375, 0.125, 0.2096], ["P", 0.125, 0.875, 0.2096], ["P", 0.375, 0.625, 0.2096], ["P", 0.625, 0.375, 0.2096], ["P", 0.875, 0.125, 0.2096], ["P", 0.625, 0.875, 0.2096], ["P", 0.875, 0.625, 0.2096], ["In", 0.0, 0.25, 0.1677], ["In", 0.25, 0.0, 0.1677], ["In", 0.0, 0.75, 0.1677], ["In", 0.25, 0.5, 0.1677], ["In", 0.5, 0.25, 0.1677], ["In", 0.75, 0.0, 0.1677], ["In", 0.5, 0.75, 0.1677], ["In", 0.75, 0.5, 0.1677], ["P", 0.125, 0.125, 0.1257], ["P", 0.375, 0.375, 0.1257], ["P", 0.125, 0.625, 0.1257], ["P", 0.375, 0.875, 0.1257], ["P", 0.625, 0.125, 0.1257], ["P", 0.875, 0.375, 0.1257], ["P", 0.625, 0.625, 0.1257], ["P", 0.875, 0.875, 0.1257], ["In", 0.9963, 0.005, 0.0817], ["In", 0.2464, 0.2513, 0.0802], ["In", 0.0006, 0.4943, 0.078], ["In", 0.2469, 0.7523, 0.0817], ["In", 0.5009, 0.9959, 0.0818], ["In", 0.7544, 0.2481, 0.0825], ["In", 0.4966, 0.5038, 0.0821], ["In", 0.7518, 0.7462, 0.0803], ["P", 0.1187, 0.3605, 0.0324], ["P", 0.3649, 0.1094, 0.0373], ["P", 0.1014, 0.8623, 0.0409], ["P", 0.3827, 0.6382, 0.0381], ["P", 0.6202, 0.3658, 0.0409], ["P", 0.8826, 0.1379, 0.0361], ["P", 0.6381, 0.8854, 0.0382], ["P", 0.8612, 0.6094, 0.0322], ["In", 0.9932, 0.2088, 0.9737], ["In", 0.2213, 0.984, 0.9983], ["In", 0.9754, 0.7486, 0.9896], ["In", 0.2314, 0.5207, 0.003], ["In", 0.5117, 0.2258, 0.0008], ["In", 0.7647, 0.0136, 0.9913], ["In", 0.5335, 0.7486, 0.9948], ["In", 0.7217, 0.4833, 0.99], ["Nd", 0.9558, 0.9777, 0.8215], ["O", 0.6949, 0.2568, 0.7393], ["O", 0.66, 0.4355, 0.8073], ["O", 0.5977, 0.5978, 0.9733], ["O", 0.3076, 0.0522, 0.5272], ["Nd", 0.3288, 0.654, 0.7431], ["O", 0.9499, 0.3812, 0.5372], ["O", 0.1627, 0.1669, 0.4474], ["O", 0.8454, 0.8321, 0.7296], ["O", 0.7036, 0.199, 0.4656], ["Nd", 0.6979, 0.1843, 0.9087], ["Nd", 0.0834, 0.188, 0.7659], ["Nd", 0.6589, 0.7365, 0.703], ["O", 0.1429, 0.3459, 0.6314], ["O", 0.3375, 0.1908, 0.7944], ["O", 0.634, 0.5523, 0.6899], ["O", 0.0074, 0.7942, 0.8093], ["O", 0.3434, 0.6671, 0.8096], ["Nd", 0.0492, 0.7994, 0.7393], ["O", 0.0613, 0.5406, 0.4797], ["Nd", 0.2573, 0.2942, 0.9261], ["O", 0.9845, 0.0428, 0.4879], ["O", 0.7336, 0.0845, 0.6807], ["O", 0.8744, 0.8949, 0.8749], ["O", 0.0195, 0.5136, 0.8448], ["O", 0.8107, 0.9119, 0.5916], ["O", 0.5661, 0.98, 0.5502], ["Nd", 0.7599, 0.0023, 0.7398], ["O", 0.4464, 0.242, 0.5566], ["O", 0.6454, 0.4193, 0.5335], ["Nd", 0.335, 0.0104, 0.7515], ["Nd", 0.4212, 0.8976, 0.5144], ["O", 0.8142, 0.2948, 0.8679], ["O", 0.1846, 0.5268, 0.5584], ["Nd", 0.9695, 0.3201, 0.6], ["O", 0.0184, 0.7735, 0.568], ["Nd", 0.9935, 0.9626, 0.9226], ["O", 0.5955, 0.8097, 0.8403], ["O", 0.416, 0.016, 0.6615], ["O", 0.5435, 0.8208, 0.9409], ["O", 0.4368, 0.308, 0.9553], ["Nd", 0.5476, 0.1459, 0.6898], ["O", 0.3738, 0.3802, 0.446], ["O", 0.7806, 0.3322, 0.626], ["O", 0.2769, 0.8314, 0.7218], ["Nd", 0.7824, 0.3208, 0.51], ["Nd", 0.867, 0.8429, 0.5344], ["O", 0.4126, 0.4181, 0.613], ["Nd", 0.4434, 0.07, 0.5942], ["O", 0.358, 0.9558, 0.8179], ["O", 0.0319, 0.772, 0.9302], ["O", 0.6075, 0.1068, 0.9682], ["Nd", 0.9723, 0.7003, 0.8668], ["O", 0.2394, 0.1539, 0.7183], ["Nd", 0.3905, 0.2043, 0.4978], ["O", 0.2964, 0.5165, 0.9456], ["O", 0.9142, 0.1146, 0.7465], ["Nd", 0.6858, 0.0416, 0.5024], ["O", 0.5083, 0.0528, 0.475], ["O", 0.1212, 0.9443, 0.8659], ["Nd", 0.2099, 0.52, 0.8282], ["O", 0.7834, 0.6469, 0.8792], ["Nd", 0.0017, 0.4643, 0.7545], ["O", 0.8573, 0.8794, 0.9665], ["Nd", 0.0021, 0.3236, 0.8593], ["Nd", 0.7195, 0.47, 0.8709], ["O", 0.7848, 0.7235, 0.6486], ["Nd", 0.5316, 0.6405, 0.8166], ["O", 0.0619, 0.7056, 0.6767], ["O", 0.3014, 0.8865, 0.9565], ["O", 0.1243, 0.6455, 0.9842], ["O", 0.7409, 0.854, 0.4789], ["O", 0.525, 0.7564, 0.6556], ["Nd", 0.1635, 0.0078, 0.5715], ["O", 0.0579, 0.1544, 0.833], ["Nd", 0.4633, 0.5554, 0.653], ["Nd", 0.5657, 0.0032, 0.8238], ["O", 0.9718, 0.5264, 0.6121], ["O", 0.609, 0.0095, 0.8916], ["O", 0.3214, 0.8821, 0.583], ["Nd", 0.5943, 0.5971, 0.5192], ["Nd", 0.7569, 0.2446, 0.8015], ["O", 0.1346, 0.9714, 0.7762], ["Nd", 0.2722, 0.3312, 0.5797], ["O", 0.8945, 0.3488, 0.4512], ["O", 0.5374, 0.6627, 0.7523], ["Nd", 0.8612, 0.2551, 0.6983], ["O", 0.4012, 0.8695, 0.4477], ["Nd", 0.7713, 0.1043, 0.6142], ["O", 0.2985, 0.6592, 0.6292], ["Nd", 0.6962, 0.8226, 0.8956], ["Nd", 0.5851, 0.3531, 0.5912], ["Nd", 0.6034, 0.4333, 0.741], ["O", 0.5915, 0.2036, 0.8434], ["O", 0.1368, 0.64, 0.765], ["O", 0.0701, 0.1814, 0.5632], ["O", 0.2628, 0.1419, 0.6066], ["Nd", 0.6483, 0.7587, 0.5997], ["O", 0.4108, 0.5317, 0.5269], ["Nd", 0.2454, 0.0967, 0.8469], ["Nd", 0.22, 0.7148, 0.9335], ["O", 0.855, 0.1148, 0.942], ["Nd", 0.1439, 0.157, 0.659], ["O", 0.4228, 0.4452, 0.7776], ["O", 0.1108, 0.0777, 0.9646], ["O", 0.932, 0.3265, 0.7924], ["O", 0.0585, 0.2909, 0.9253], ["Nd", 0.3067, 0.3426, 0.7345], ["O", 0.7665, 0.1674, 0.5486], ["O", 0.0506, 0.3095, 0.7144], ["O", 0.5866, 0.1707, 0.6235], ["O", 0.2325, 0.3154, 0.5124], ["O", 0.6046, 0.6098, 0.452], ["O", 0.7728, 0.6867, 0.5473], ["Nd", 0.259, 0.5019, 0.4903], ["O", 0.6205, 0.5566, 0.6087], ["O", 0.1236, 0.9494, 0.6365], ["O", 0.2928, 0.515, 0.6981], ["Nd", 0.4603, 0.9988, 0.9354], ["O", 0.5454, 0.0181, 0.7494], ["O", 0.2698, 0.3549, 0.8649], ["O", 0.1782, 0.6834, 0.87], ["Nd", 0.0029, 0.5715, 0.547], ["Nd", 0.9636, 0.8077, 0.6312], ["O", 0.4807, 0.3263, 0.7043], ["O", 0.2747, 0.7138, 0.4925], ["O", 0.3357, 0.1258, 0.9031], ["Nd", 0.7924, 0.5223, 0.6481], ["Nd", 0.1506, 0.5453, 0.6498], ["O", 0.6848, 0.3982, 0.9357], ["Nd", 0.0568, 0.2319, 0.5025], ["O", 0.5055, 0.7401, 0.5515], ["O", 0.9487, 0.1662, 0.6433], ["Nd", 0.2097, 0.8197, 0.8226], ["Nd", 0.3079, 0.8566, 0.6523], ["O", 0.758, 0.04, 0.8059], ["O", 0.5211, 0.4976, 0.8711], ["Nd", 0.4476, 0.3269, 0.8289], ["Nd", 0.3215, 0.6747, 0.5635], ["O", 0.1652, 0.3869, 0.7809], ["Nd", 0.4889, 0.4843, 0.9354], ["O", 0.8551, 0.4535, 0.7075]]}, "definitions": "The barrier for holes is the channel's valence edge less the insulator's, and that for electrons is the insulator's conduction edge less the channel's. By our own rule, the glass's valence edge passes over one filled level for every 20 anions, which in oxides usually puts it 0.2 to 0.7 eV under the highest, and with nitrogen can put it further. Its conduction edge passes over up to as many empty levels that are spread over fewer than ten atoms.", "run_times": ["r²SCAN and HSE06 on the channel's crystal in our DFT code (8 atoms): 28 s on 16 vCPUs (AMD EPYC).", "melt, quench and vibrations of the glass with PET-MAD, 6 runs (95 atoms): 1,860 to 2,078 s each on 4 vCPUs (AMD EPYC).", "r²SCAN relaxation of the glass in our DFT code, 6 runs (95 atoms): 143 to 691 s each on 16 vCPUs (AMD EPYC, Intel Xeon).", "levels of the glass in our DFT code, once with HSE06 and twice with dielectric-dependent PBE0, 6 runs (95 atoms): 255 to 420 s each on 16 vCPUs (AMD EPYC, Intel Xeon).", "melt and quench of the insulator on the channel with PET-MAD, 10 runs (230 atoms): 624 to 1,561 s each on 16 vCPUs (AMD EPYC, Intel Xeon).", "r²SCAN relaxation of the stack in our DFT code, 10 runs (230 atoms): 299 to 681 s each on 16 vCPUs (AMD EPYC, Intel Xeon)."]}